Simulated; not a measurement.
{"formula": "Fe2HfSn", "space_group": "Fm-3m", "property": "magnetic moments under pressure", "method": {"name": "r²SCAN, from cells of slightly less and more volume with the shape and atoms relaxed, at 0 K", "program": "dft", "known_error": "In our tests of r²SCAN on three strongly magnetic metals, the net moment's fall with pressure was within 12% of the measured one in two of them, but three times too small in YFe₂, and in 29 crystals whose d ln m/d ln V was 1 or more, another meta-GGA found no magnetic order in half, and typically differed by a factor of two in the rest."}, "notes": ["The values leave out spin–orbit coupling.", "The remaining notes are on the crystal's structure and ground state.", "r²SCAN puts the magnetic metals Cr, Fe and Co too low in energy beside many of their compounds, so one that has been made can seem unstable, most of all where that element is among its competing phases. r²SCAN puts grey tin, the reference for Sn, about 0.1 eV per atom too far below white tin, the metal (against the real difference in Mehl et al., arXiv:2010.07168). So a metal's formation energy can be about 0.1 eV too high for each Sn atom, as our fit to measured intermetallics also finds, with a wide scatter. That changes its energy above the hull only where elemental Sn is a competing phase.", "r²SCAN can give a metal moments that are too large, or that the real one lacks, and can choose the wrong order."], "caution": "The crystal's structure or ground state is in some doubt; see the notes after the results.", "values": {"log_moment_slope_with_log_volume": 1.61, "hydrostatic_bulk_modulus_GPa": 130}, "structure": {"cell": {"a": 6.3}, "sites": [["Fe", "8c", 0.25, 0.25, 0.25], ["Hf", "4a", 0, 0, 0], ["Sn", "4b", 0.5, 0.5, 0.5]], "relaxed_in": "r²SCAN", "starting_structure": "a calculated one from the Open Quantum Materials Database"}, "ground_state": {"method": "r²SCAN", "program": "dft", "energy_above_hull_meV_per_atom": 111, "magnetic_order": "antiferromagnetic"}, "notes_on_the_results": {"notes": ["With 2% less and more volume (steps of 0.02 in ln V), and the shape and atoms relaxed, in the same magnetic order, the pressure changes by +2.71 and −2.49 GPa, which is a bulk modulus of 130 GPa.", "The integral of the spin density's size, which is 1.25 μB per atom, changes by −3.31% when squeezed and by +3.12% when stretched, so d ln m/d ln V is 1.61.", "The remaining notes are on the crystal's structure and ground state.", "In its magnetic order, a distortion strains the crystal by up to 1.2%, which is averaged out in the structure that is given."]}, "run_times": {"this_property": ["r²SCAN relaxation in a fixed cell, 5 runs (8 atoms, 720 k-points, spin-polarised, 1 step): 11 to 18 s each on 16 vCPUs (AMD EPYC), summing to 74 s."]}}